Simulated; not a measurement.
{"material": "PdBi₂ on AlGaN₂(000-1)", "family": "contacts to nitride semiconductors", "design": {"semiconductor": "AlGaN2", "face": "(000-1)", "contact": "PdBi2"}, "name": "PdBi₂ on AlGaN₂(000-1)", "semiconductor": "AlGaN2", "semiconductor_face": "(000-1)", "contact": "PdBi2", "contact_structure": "relaxed from COD 9012855", "contact_space_group": "C2/m", "spin": "none, so any magnetic order is left out", "terminating_element": null, "segregated_element": null, "method": "Periodic cells of alternating semiconductor and contact, each with two interfaces and its own orientation of the contact, which takes the strain. The learned potential PET-MAD chose each cell's endings and arrangement. Our DFT code then relaxed all but the semiconductor's middle in r²SCAN (PAW, 480 eV). A barrier joins r²SCAN's Fermi level to the bulk's HSE06 band edges through the electrostatic potential in that middle, with spin–orbit coupling in the valence edge. It is the named face's, and the interface energy is the mean of that face's and the opposite one's. The interface energy is against the bulk semiconductor and the strained contact, whose strain energy is the learned potential's, at the chemical potentials given, which are in the middle of any range that is left free, and against the pure element for any added atoms. That with no reservoir has each cell at the potentials that favour it least, of those that the two crystals allow with the difference between the two mixed elements held as given. A relaxation has settled once its forces are under 0.12 eV/Å and the next step promises under 0.03 eV, or once they are under 0.35 eV/Å and two steps have gained under 0.03 eV.", "check_against_measurements": {"summary": "This method failed its comparison with measurements on such contacts. Against published electron barriers of 13 contacts on GaN and AlN, it was 1.16 eV off (root mean square), though studies of n-type and p-type layers differ by more than that among themselves. Within one study, the difference between two contacts was 1.00 eV off, which is worse than the 0.42 eV of predicting none. AlGaN₂, BN, most compounds and interface energies are unchecked. That comparison came before the search was made to favour stoichiometric faces, and a rerun of most of its cases was still worse than predicting none. The calculated gaps of GaN and AlN are 3.15 and 5.61 eV, against a measured 3.43 (Liu et al., MRS Proceedings) and 6.02 (Physical Review B 82, 075208, 2010). So these values are this method's, and aren't known to be a real contact's.", "properties": {}}, "notes": ["across this face the ordered alloy is a stack of pure planes, and each face is tried with only three of its four endings, so which parent compound's layer the contact meets, and a surplus of up to a plane, needn't be a preference", "on this polar face the barrier is rough, as the potential's slope in the semiconductor's middle is followed in a straight line to the face", "every interface is clean and at 0 K; the search lets the outer 3 to 4 Å of each crystal mix, which for a reactive metal can take up most or all of the contact, as that may be only 11 Å thick", "the search is short and can miss the lowest arrangement, and the barriers have no image lowering or band bending", "the k-mesh is shifted to leave out the zone's centre, so states at a band's very edge aren't sampled; a negative barrier means that the Fermi level lies in the band, and its size is rough", "VASP supplied the band edges' small steps from the k-mesh to the true extrema, and the spin–orbit shift", "the two mixed elements' chemical potentials differ as the energies of formation of AlN and GaN do, or as nearly as the contact allows", "in choosing the cells, any more or less N than a stoichiometric face has was priced at whichever end of the semiconductor's range of chemical potentials favours it least", "AlGaN₂ is an ordered crystal, which stands for the alloy with equal parts", "the search could add or remove outer atoms, so the element that meets the contact needn't be the one that usually ends this face"], "electron_barrier_eV": 2.82, "hole_barrier_eV": 1.37, "hse06_band_gap_eV": 4.18, "interface_energy_J_per_m2": 2.12, "interface_energy_with_no_reservoir_J_per_m2": 2.16, "values_are": "means over the cells", "cells_without_a_result": 0, "barrier_standard_error_eV": 0.19, "barrier_standard_error_is": "from the 0.27 eV by which such a contact's cells usually scatter", "chemical_potentials_against_the_elements_eV": {"Al": -2.6, "Ga": -0.65, "N": -0.65, "Pd": -0.3, "Bi": -0.15}, "cells": [{"contact_face": "(100)", "contact_strains_percent": [-2.5, -4.7], "area_angstrom2": 68.5, "formula": "Al40Bi30Ga32N72Pd16", "electron_barrier_eV": 2.82, "hole_barrier_eV": 1.37, "interface_energy_J_per_m2": 2.13, "rough_electron_barrier_at_the_opposite_face_eV": 0.53, "k_mesh": [6, 2, 1], "largest_force_eV_per_angstrom": 0.052, "relaxation_settled": true, "thickest_mixed_layer_angstrom": 0.0, "contact_atoms": 46, "contact_atoms_over_3.6_angstrom_from_the_semiconductors": 32, "structure_from_the_learned_potential": {"lattice_angstrom": [[4.718, 2.724, 0.0], [-6.291, 10.896, 0.0], [2.407, -2.252, 40.59]], "species": ["Pd", "Pd", "Pd", "Pd", "Pd", "Pd", "Bi", "Bi", "Bi", "Bi", "Bi", "Bi", "Al", "Al", "Al", "N", "N", "N", "N", "N", "N", "N", "Al", "Al", "N", "Al", "Al", "Al", "Ga", "Ga", "N", "Ga", "Ga", "N", "Ga", "N", "N", "N", "N", "N", "N", "Ga", "Ga", "Ga", "Al", "Al", "Al", "Al", "Al", "Al", "Al", "Al", "N", "N", "N", "N", "N", "N", "N", "N", "Ga", "Ga", "Ga", "Ga", "Ga", "Ga", "Ga", "Ga", "N", "N", "N", "N", "N", "N", "N", "N", "Al", "Al", "Al", "Al", "Al", "Al", "Al", "Al", "N", "N", "N", "N", "N", "N", "N", "N", "Ga", "Ga", "Ga", "Ga", "Ga", "Ga", "Ga", "Ga", "N", "N", "N", "N", "N", "N", "N", "N", "Al", "Al", "Al", "Al", "Al", "Al", "Al", "Al", "N", "N", "N", "N", "N", "N", "N", "N", "Ga", "Ga", "Ga", "Ga", "Ga", "Ga", "Ga", "Ga", "N", "N", "N", "N", "N", "N", "N", "N", "Al", "Al", "Al", "Al", "Al", "Al", "Al", "Al", "N", "N", "N", "N", "N", "N", "N", "N", "Pd", "Pd", "Pd", "Pd", "Bi", "Bi", "Bi", "Bi", "Bi", "Bi", "Bi", "Bi", "Bi", "Bi", "Bi", "Bi", "Pd", "Pd", "Pd", "Pd", "Pd", "Pd", "Bi", "Bi", "Bi", "Bi", "Bi", "Bi", "Bi", "Bi", "Bi", "Bi", "Bi", "Bi"], "cartesian_positions_angstrom": [[2.862, 4.057, -15.309], [-1.341, 11.335, -15.311], [0.757, 7.695, -15.184], [-2.035, 8.508, -14.962], [0.064, 4.869, -14.961], [2.113, 1.216, -15.089], [2.738, 6.281, -13.412], [4.731, 2.723, -13.537], [0.517, 10.117, -13.42], [-0.706, 6.848, -12.911], [-2.946, 10.475, -13.187], [1.318, 3.096, -13.185], [0.028, 10.854, -10.497], [4.743, 2.734, -10.525], [-1.56, 8.126, -10.408], [1.6, 0.919, -9.974], [1.557, 6.343, -9.877], [-0.01, 3.648, -9.936], [-1.53, 11.812, -9.967], [-3.133, 9.056, -9.938], [-0.014, 9.066, -9.879], [3.177, 3.659, -9.967], [-1.591, 2.762, -10.496], [-3.106, 10.885, -10.417], [-1.616, 6.326, -9.835], [1.587, 2.756, -10.415], [-0.03, 5.474, -10.412], [1.543, 8.149, -10.384], [-1.554, 11.811, -7.934], [-3.145, 9.07, -7.909], [-3.134, 10.899, -7.324], [3.162, 3.641, -7.934], [-0.007, 9.079, -7.877], [1.583, 2.728, -7.322], [-1.588, 6.345, -7.848], [1.556, 8.161, -7.259], [-0.003, 5.439, -7.273], [-1.567, 2.718, -7.288], [-4.718, 8.177, -7.289], [-1.58, 8.171, -7.274], [-1.563, 13.624, -7.314], [-0.006, 3.634, -7.908], [-4.711, 11.806, -7.93], [1.57, 6.347, -7.876], [-0.0, 10.901, -5.365], [-3.141, 10.9, -5.382], [1.569, 8.168, -5.348], [-1.576, 8.174, -5.355], [3.151, 5.442, -5.364], [0.002, 5.441, -5.354], [0.004, 0.001, -5.379], [1.579, 2.723, -5.382], [-1.574, 11.807, -4.836], [-4.715, 11.804, -4.843], [-0.003, 9.083, -4.824], [-3.148, 9.086, -4.831], [1.576, 6.349, -4.824], [-1.573, 6.354, -4.825], [3.148, 3.626, -4.836], [0.005, 3.624, -4.831], [-1.573, 11.804, -2.846], [-4.718, 11.804, -2.846], [0.0, 9.08, -2.846], [-3.145, 9.08, -2.846], [1.573, 6.356, -2.846], [-1.573, 6.356, -2.846], [3.145, 3.632, -2.846], [0.0, 3.632, -2.846], [0.0, 10.896, -2.178], [-3.145, 10.896, -2.178], [1.573, 8.172, -2.178], [-1.573, 8.172, -2.178], [3.145, 5.448, -2.178], [0.0, 5.448, -2.178], [0.0, 0.0, -2.178], [1.573, 2.724, -2.178], [0.0, 10.896, -0.286], [-3.145, 10.896, -0.286], [1.573, 8.172, -0.286], [-1.573, 8.172, -0.286], [3.145, 5.448, -0.286], [0.0, 5.448, -0.286], [0.0, 0.0, -0.286], [1.573, 2.724, -0.286], [-1.573, 11.804, 0.286], [-4.718, 11.804, 0.286], [0.0, 9.08, 0.286], [-3.145, 9.08, 0.286], [1.573, 6.356, 0.286], [-1.573, 6.356, 0.286], [3.145, 3.632, 0.286], [0.0, 3.632, 0.286], [-1.573, 11.804, 2.252], [-4.718, 11.804, 2.252], [0.0, 9.08, 2.252], [-3.145, 9.08, 2.252], [1.573, 6.356, 2.252], [-1.573, 6.356, 2.252], [3.145, 3.632, 2.252], [0.0, 3.632, 2.252], [0.0, 10.896, 2.919], [-3.145, 10.896, 2.919], [1.573, 8.172, 2.919], [-1.573, 8.172, 2.919], [3.145, 5.448, 2.919], [0.0, 5.448, 2.919], [0.0, 0.0, 2.919], [1.573, 2.724, 2.919], [0.003, 10.895, 4.816], [-3.145, 10.896, 4.816], [1.576, 8.174, 4.819], [-1.57, 8.172, 4.816], [3.146, 5.448, 4.811], [-0.0, 5.449, 4.817], [0.001, 0.001, 4.815], [1.572, 2.724, 4.815], [-1.573, 11.806, 5.379], [-4.721, 11.807, 5.388], [0.001, 9.078, 5.384], [-3.143, 9.08, 5.381], [1.576, 6.352, 5.388], [-1.569, 6.355, 5.391], [3.144, 3.635, 5.39], [-0.003, 3.63, 5.389], [-0.003, 3.633, 7.349], [-1.573, 11.802, 7.341], [3.143, 3.637, 7.352], [1.579, 6.355, 7.349], [-3.138, 9.078, 7.348], [1.57, 0.912, 7.354], [-0.005, 9.076, 7.354], [-1.569, 6.364, 7.364], [-4.717, 8.176, 7.987], [-3.148, 10.9, 7.989], [1.575, 8.164, 7.995], [4.708, 2.723, 8.007], [-1.574, 8.175, 8.023], [0.013, 5.44, 8.01], [1.569, 2.739, 8.016], [-1.57, 2.724, 8.05], [-3.173, 10.882, 9.891], [-4.688, 8.159, 9.887], [-6.267, 10.887, 9.902], [-3.144, 5.476, 9.896], [-0.007, 5.462, 9.903], [1.57, 2.706, 9.911], [3.138, 5.453, 9.946], [-1.575, 8.182, 9.964], [-1.557, 6.34, 10.394], [1.562, 0.921, 10.399], [0.004, 9.083, 10.416], [-3.156, 9.094, 10.438], [-1.575, 11.78, 10.42], [3.149, 3.62, 10.496], [1.564, 6.369, 10.491], [0.003, 3.637, 10.504], [-1.526, 6.328, 12.523], [1.562, 0.98, 12.54], [0.338, 9.296, 12.552], [-3.29, 9.214, 12.612], [-1.497, 11.403, 12.638], [3.263, 3.388, 12.749], [1.266, 6.741, 12.73], [-0.016, 3.643, 12.768], [-2.674, 7.443, 14.659], [-4.256, 10.654, 14.86], [-2.074, 12.086, 16.668], [2.093, 4.815, 16.637], [-0.05, 8.428, 16.616], [0.826, 1.785, 17.453], [-1.183, 5.281, 17.354], [-3.357, 8.885, 17.658], [3.344, 3.129, 18.589], [1.286, 6.772, 18.551], [-0.917, 10.329, 18.582], [-3.567, 11.306, 19.101], [0.708, 4.061, 19.076], [-1.367, 7.552, 19.098], [-5.78, 9.965, 20.232], [-1.531, 2.735, 20.179], [-3.659, 6.315, 20.2], [1.88, 2.313, 21.032], [-0.18, 5.893, 21.051], [-2.308, 9.528, 21.011], [-0.725, 0.831, 23.408], [-2.77, 4.38, 23.406], [-4.901, 8.05, 23.3], [0.591, 3.96, 24.028], [-1.497, 7.542, 23.912], [-3.644, 11.258, 23.909]]}, "structure_relaxed_in_r2scan": {"lattice_angstrom": [[4.718, 2.724, 0.0], [-6.291, 10.896, 0.0], [2.507, -2.187, 40.523]], "species": ["Pd", "Pd", "Pd", "Pd", "Pd", "Pd", "Bi", "Bi", "Bi", "Bi", "Bi", "Bi", "Al", "Al", "Al", "N", "N", "N", "N", "N", "N", "N", "Al", "Al", "N", "Al", "Al", "Al", "Ga", "Ga", "N", "Ga", "Ga", "N", "Ga", "N", "N", "N", "N", "N", "N", "Ga", "Ga", "Ga", "Al", "Al", "Al", "Al", "Al", "Al", "Al", "Al", "N", "N", "N", "N", "N", "N", "N", "N", "Ga", "Ga", "Ga", "Ga", "Ga", "Ga", "Ga", "Ga", "N", "N", "N", "N", "N", "N", "N", "N", "Al", "Al", "Al", "Al", "Al", "Al", "Al", "Al", "N", "N", "N", "N", "N", "N", "N", "N", "Ga", "Ga", "Ga", "Ga", "Ga", "Ga", "Ga", "Ga", "N", "N", "N", "N", "N", "N", "N", "N", "Al", "Al", "Al", "Al", "Al", "Al", "Al", "Al", "N", "N", "N", "N", "N", "N", "N", "N", "Ga", "Ga", "Ga", "Ga", "Ga", "Ga", "Ga", "Ga", "N", "N", "N", "N", "N", "N", "N", "N", "Al", "Al", "Al", "Al", "Al", "Al", "Al", "Al", "N", "N", "N", "N", "N", "N", "N", "N", "Pd", "Pd", "Pd", "Pd", "Bi", "Bi", "Bi", "Bi", "Bi", "Bi", "Bi", "Bi", "Bi", "Bi", "Bi", "Bi", "Pd", "Pd", "Pd", "Pd", "Pd", "Pd", "Bi", "Bi", "Bi", "Bi", "Bi", "Bi", "Bi", "Bi", "Bi", "Bi", "Bi", "Bi"], "cartesian_positions_angstrom": [[2.789, 4.016, -15.31], [-1.411, 11.298, -15.319], [0.651, 7.631, -15.16], [-2.122, 8.444, -14.986], [-0.032, 4.824, -14.982], [2.049, 1.177, -15.062], [2.65, 6.239, -13.39], [4.648, 2.675, -13.55], [0.448, 10.063, -13.387], [-0.841, 6.776, -12.89], [-2.994, 10.416, -13.184], [1.234, 3.081, -13.186], [0.038, 10.859, -10.533], [4.743, 2.737, -10.574], [-1.548, 8.126, -10.444], [1.601, 0.924, -9.962], [1.563, 6.361, -9.879], [-0.004, 3.659, -9.924], [-1.525, 11.816, -9.957], [-3.123, 9.062, -9.921], [-0.001, 9.07, -9.879], [3.18, 3.666, -9.959], [-1.588, 2.774, -10.535], [-3.102, 10.888, -10.456], [-1.609, 6.335, -9.809], [1.588, 2.764, -10.456], [-0.027, 5.493, -10.444], [1.565, 8.169, -10.466], [-1.548, 11.813, -7.961], [-3.136, 9.072, -7.934], [-3.131, 10.904, -7.313], [3.166, 3.648, -7.962], [0.003, 9.079, -7.908], [1.587, 2.732, -7.314], [-1.584, 6.349, -7.867], [1.561, 8.165, -7.243], [0.006, 5.445, -7.26], [-1.564, 2.725, -7.281], [-4.712, 8.179, -7.28], [-1.572, 8.178, -7.259], [-1.56, 13.627, -7.305], [-0.003, 3.643, -7.935], [-4.708, 11.809, -7.96], [1.573, 6.359, -7.908], [0.002, 10.903, -5.376], [-3.14, 10.902, -5.394], [1.57, 8.17, -5.354], [-1.572, 8.178, -5.363], [3.152, 5.446, -5.376], [0.006, 5.445, -5.364], [0.006, 0.003, -5.391], [1.581, 2.726, -5.394], [-1.572, 11.809, -4.824], [-4.713, 11.807, -4.831], [0.0, 9.087, -4.81], [-3.146, 9.089, -4.819], [1.579, 6.352, -4.81], [-1.569, 6.358, -4.812], [3.15, 3.63, -4.825], [0.008, 3.627, -4.819], [-1.573, 11.804, -2.846], [-4.718, 11.804, -2.846], [0.0, 9.08, -2.846], [-3.145, 9.08, -2.846], [1.573, 6.356, -2.846], [-1.573, 6.356, -2.846], [3.145, 3.632, -2.846], [0.0, 3.632, -2.846], [0.0, 10.896, -2.178], [-3.145, 10.896, -2.178], [1.573, 8.172, -2.178], [-1.573, 8.172, -2.178], [3.145, 5.448, -2.178], [0.0, 5.448, -2.178], [0.0, 0.0, -2.178], [1.573, 2.724, -2.178], [0.0, 10.896, -0.286], [-3.145, 10.896, -0.286], [1.573, 8.172, -0.286], [-1.573, 8.172, -0.286], [3.145, 5.448, -0.286], [0.0, 5.448, -0.286], [0.0, 0.0, -0.286], [1.573, 2.724, -0.286], [-1.573, 11.804, 0.286], [-4.718, 11.804, 0.286], [0.0, 9.08, 0.286], [-3.145, 9.08, 0.286], [1.573, 6.356, 0.286], [-1.573, 6.356, 0.286], [3.145, 3.632, 0.286], [0.0, 3.632, 0.286], [-1.573, 11.804, 2.252], [-4.718, 11.804, 2.252], [0.0, 9.08, 2.252], [-3.145, 9.08, 2.252], [1.573, 6.356, 2.252], [-1.573, 6.356, 2.252], [3.145, 3.632, 2.252], [0.0, 3.632, 2.252], [0.0, 10.896, 2.919], [-3.145, 10.896, 2.919], [1.573, 8.172, 2.919], [-1.573, 8.172, 2.919], [3.145, 5.448, 2.919], [0.0, 5.448, 2.919], [0.0, 0.0, 2.919], [1.573, 2.724, 2.919], [0.001, 10.893, 4.822], [-3.147, 10.894, 4.822], [1.574, 8.173, 4.826], [-1.571, 8.171, 4.823], [3.144, 5.446, 4.817], [-0.002, 5.448, 4.823], [-0.0, -0.002, 4.821], [1.57, 2.721, 4.822], [-1.574, 11.804, 5.374], [-4.722, 11.805, 5.385], [0.001, 9.077, 5.38], [-3.144, 9.078, 5.374], [1.576, 6.35, 5.382], [-1.569, 6.354, 5.386], [3.143, 3.633, 5.384], [-0.004, 3.628, 5.384], [-0.004, 3.629, 7.352], [-1.575, 11.794, 7.344], [3.143, 3.63, 7.353], [1.579, 6.35, 7.351], [-3.139, 9.074, 7.35], [1.568, 0.905, 7.363], [-0.006, 9.072, 7.361], [-1.569, 6.362, 7.37], [-4.718, 8.173, 7.982], [-3.148, 10.894, 7.984], [1.576, 8.159, 7.986], [4.705, 2.714, 8.001], [-1.576, 8.173, 8.012], [0.014, 5.436, 8.002], [1.568, 2.734, 8.006], [-1.57, 2.717, 8.041], [-3.174, 10.87, 9.894], [-4.689, 8.149, 9.889], [-6.271, 10.873, 9.903], [-3.144, 5.478, 9.893], [-0.012, 5.466, 9.9], [1.569, 2.697, 9.905], [3.136, 5.443, 9.943], [-1.576, 8.18, 9.96], [-1.561, 6.346, 10.376], [1.558, 0.91, 10.372], [0.006, 9.077, 10.4], [-3.158, 9.084, 10.44], [-1.577, 11.764, 10.426], [3.149, 3.608, 10.494], [1.567, 6.366, 10.48], [0.002, 3.634, 10.492], [-1.484, 6.298, 12.52], [1.505, 1.037, 12.523], [0.385, 9.277, 12.543], [-3.347, 9.254, 12.622], [-1.506, 11.36, 12.649], [3.285, 3.337, 12.751], [1.303, 6.705, 12.728], [-0.01, 3.626, 12.753], [-2.688, 7.394, 14.629], [-4.315, 10.704, 14.832], [-2.091, 12.099, 16.626], [2.06, 4.764, 16.602], [-0.082, 8.48, 16.542], [0.835, 1.774, 17.5], [-1.185, 5.317, 17.334], [-3.369, 8.93, 17.633], [3.326, 3.132, 18.543], [1.276, 6.788, 18.424], [-0.928, 10.355, 18.528], [-3.492, 11.349, 19.152], [0.747, 4.124, 19.07], [-1.317, 7.605, 19.074], [-5.756, 10.01, 20.168], [-1.51, 2.785, 20.048], [-3.625, 6.329, 20.061], [1.848, 2.355, 21.044], [-0.199, 5.91, 21.06], [-2.28, 9.535, 21.037], [-0.745, 0.808, 23.334], [-2.802, 4.384, 23.339], [-4.934, 8.056, 23.226], [0.562, 3.948, 23.957], [-1.476, 7.577, 23.852], [-3.607, 11.262, 23.84]]}}, {"contact_face": "(100)", "contact_strains_percent": [-2.5, -4.7], "area_angstrom2": 68.5, "formula": "Al40Bi30Ga32N72Pd16", "electron_barrier_eV": 2.81, "hole_barrier_eV": 1.37, "interface_energy_J_per_m2": 2.12, "rough_electron_barrier_at_the_opposite_face_eV": 0.58, "k_mesh": [6, 2, 1], "largest_force_eV_per_angstrom": 0.031, "relaxation_settled": true, "thickest_mixed_layer_angstrom": 0.0, "contact_atoms": 46, "contact_atoms_over_3.6_angstrom_from_the_semiconductors": 32, "structure_from_the_learned_potential": {"lattice_angstrom": [[4.718, 2.724, 0.0], [-6.291, 10.896, 0.0], [-0.285, 4.911, 40.568]], "species": ["Pd", "Pd", "Pd", "Pd", "Pd", "Pd", "Bi", "Bi", "Bi", "Bi", "Bi", "Bi", "Al", "Al", "Al", "N", "N", "N", "N", "N", "N", "N", "Al", "Al", "N", "Al", "Al", "Al", "Ga", "Ga", "N", "Ga", "Ga", "N", "Ga", "N", "N", "N", "N", "N", "N", "Ga", "Ga", "Ga", "Al", "Al", "Al", "Al", "Al", "Al", "Al", "Al", "N", "N", "N", "N", "N", "N", "N", "N", "Ga", "Ga", "Ga", "Ga", "Ga", "Ga", "Ga", "Ga", "N", "N", "N", "N", "N", "N", "N", "N", "Al", "Al", "Al", "Al", "Al", "Al", "Al", "Al", "N", "N", "N", "N", "N", "N", "N", "N", "Ga", "Ga", "Ga", "Ga", "Ga", "Ga", "Ga", "Ga", "N", "N", "N", "N", "N", "N", "N", "N", "Al", "Al", "Al", "Al", "Al", "Al", "Al", "Al", "N", "N", "N", "N", "N", "N", "N", "N", "Ga", "Ga", "Ga", "Ga", "Ga", "Ga", "Ga", "Ga", "N", "N", "N", "N", "N", "N", "N", "N", "Al", "Al", "Al", "Al", "Al", "Al", "Al", "Al", "N", "N", "N", "N", "N", "N", "N", "N", "Pd", "Pd", "Pd", "Pd", "Bi", "Bi", "Bi", "Bi", "Bi", "Bi", "Bi", "Bi", "Bi", "Bi", "Bi", "Bi", "Pd", "Pd", "Pd", "Pd", "Pd", "Pd", "Bi", "Bi", "Bi", "Bi", "Bi", "Bi", "Bi", "Bi", "Bi", "Bi", "Bi", "Bi"], "cartesian_positions_angstrom": [[-0.771, 4.174, -15.264], [-2.89, 7.785, -15.293], [-4.929, 11.45, -15.18], [-2.153, 10.631, -14.954], [2.05, 3.378, -14.931], [-0.06, 7.001, -15.047], [4.206, 4.687, -13.339], [2.021, 8.219, -13.506], [0.002, 11.804, -13.419], [-3.323, 12.387, -12.94], [-1.303, 8.662, -13.164], [0.798, 5.125, -13.116], [0.008, 10.936, -10.487], [1.62, 8.187, -10.501], [-3.179, 10.918, -10.425], [-1.534, 6.37, -9.943], [3.109, 3.615, -9.899], [0.002, 3.612, -9.907], [0.048, 9.109, -9.957], [-3.137, 9.097, -9.927], [-1.581, 11.79, -9.904], [1.61, 6.37, -9.948], [-1.548, 2.692, -10.467], [-1.548, 8.199, -10.405], [-4.772, 11.772, -9.872], [0.035, 5.431, -10.413], [1.558, 2.674, -10.442], [4.672, 2.707, -10.422], [0.022, 9.091, -7.926], [-3.145, 9.084, -7.906], [-1.558, 8.18, -7.314], [1.588, 6.362, -7.92], [-1.574, 11.797, -7.894], [0.012, 5.449, -7.307], [-4.737, 11.793, -7.876], [-1.59, 13.609, -7.274], [-1.575, 2.72, -7.286], [1.564, 2.716, -7.277], [-4.712, 8.172, -7.292], [-3.15, 10.893, -7.285], [1.585, 8.176, -7.303], [-0.0, 3.622, -7.897], [-1.56, 6.358, -7.914], [3.131, 3.625, -7.889], [0.005, 10.894, -5.366], [-3.144, 10.894, -5.363], [1.578, 8.174, -5.372], [-1.566, 8.174, -5.378], [3.145, 5.449, -5.363], [0.005, 5.45, -5.374], [-0.005, -0.004, -5.356], [1.57, 2.721, -5.358], [-1.57, 11.799, -4.826], [-4.72, 11.799, -4.826], [0.003, 9.078, -4.833], [-3.14, 9.077, -4.832], [1.573, 6.358, -4.832], [-1.568, 6.358, -4.838], [3.142, 3.632, -4.825], [-0.001, 3.635, -4.829], [-1.573, 11.804, -2.846], [-4.718, 11.804, -2.846], [0.0, 9.08, -2.846], [-3.145, 9.08, -2.846], [1.573, 6.356, -2.846], [-1.573, 6.356, -2.846], [3.145, 3.632, -2.846], [0.0, 3.632, -2.846], [0.0, 10.896, -2.178], [-3.145, 10.896, -2.178], [1.573, 8.172, -2.178], [-1.573, 8.172, -2.178], [3.145, 5.448, -2.178], [0.0, 5.448, -2.178], [0.0, 0.0, -2.178], [1.573, 2.724, -2.178], [0.0, 10.896, -0.286], [-3.145, 10.896, -0.286], [1.573, 8.172, -0.286], [-1.573, 8.172, -0.286], [3.145, 5.448, -0.286], [0.0, 5.448, -0.286], [0.0, 0.0, -0.286], [1.573, 2.724, -0.286], [-1.573, 11.804, 0.286], [-4.718, 11.804, 0.286], [0.0, 9.08, 0.286], [-3.145, 9.08, 0.286], [1.573, 6.356, 0.286], [-1.573, 6.356, 0.286], [3.145, 3.632, 0.286], [0.0, 3.632, 0.286], [-1.573, 11.804, 2.252], [-4.718, 11.804, 2.252], [0.0, 9.08, 2.252], [-3.145, 9.08, 2.252], [1.573, 6.356, 2.252], [-1.573, 6.356, 2.252], [3.145, 3.632, 2.252], [0.0, 3.632, 2.252], [0.0, 10.896, 2.919], [-3.145, 10.896, 2.919], [1.573, 8.172, 2.919], [-1.573, 8.172, 2.919], [3.145, 5.448, 2.919], [0.0, 5.448, 2.919], [0.0, 0.0, 2.919], [1.573, 2.724, 2.919], [0.002, 10.897, 4.819], [-3.145, 10.895, 4.816], [1.574, 8.174, 4.816], [-1.572, 8.173, 4.816], [3.148, 5.448, 4.816], [0.001, 5.448, 4.815], [0.001, -0.0, 4.811], [1.573, 2.724, 4.816], [-1.576, 11.809, 5.388], [-4.721, 11.802, 5.39], [-0.002, 9.081, 5.381], [-3.145, 9.083, 5.389], [1.575, 6.354, 5.38], [-1.571, 6.356, 5.38], [3.148, 3.628, 5.39], [0.003, 3.629, 5.389], [-4.718, 11.802, 7.351], [-1.573, 11.81, 7.349], [1.569, 6.358, 7.343], [3.15, 3.628, 7.351], [-1.569, 6.362, 7.348], [-0.011, 9.077, 7.35], [0.005, 3.633, 7.357], [-3.142, 9.08, 7.361], [-3.145, 5.451, 7.983], [-0.01, 10.9, 7.991], [0.004, 5.447, 8.002], [-1.578, 8.169, 8.012], [3.141, 5.442, 8.002], [-3.147, 10.912, 8.015], [1.584, 2.716, 8.018], [0.002, 0.003, 8.05], [-3.142, 5.488, 9.88], [-1.559, 2.75, 9.892], [-4.696, 8.153, 9.891], [-3.136, 10.879, 9.911], [1.56, 2.732, 9.913], [-0.016, 5.439, 9.913], [-6.286, 10.887, 9.947], [-1.573, 8.164, 9.951], [-3.165, 9.093, 10.391], [0.01, 3.616, 10.404], [0.005, 9.081, 10.41], [-1.569, 6.34, 10.436], [1.571, 6.376, 10.419], [3.141, 3.644, 10.493], [-1.563, 11.791, 10.494], [-4.708, 11.806, 10.508], [-3.193, 9.092, 12.52], [0.005, 3.556, 12.548], [-0.315, 8.869, 12.552], [-1.454, 6.229, 12.611], [1.493, 6.74, 12.641], [-1.286, 11.404, 12.73], [3.021, 3.867, 12.748], [-4.701, 11.789, 12.772], [-2.022, 8.006, 14.66], [-0.481, 4.791, 14.858], [0.084, 9.724, 16.624], [2.085, 6.051, 16.668], [4.206, 2.411, 16.649], [-1.332, 6.539, 17.665], [0.76, 2.733, 17.429], [-3.517, 10.145, 17.37], [0.953, 7.817, 18.582], [2.956, 4.119, 18.589], [-1.26, 11.362, 18.572], [-3.319, 7.863, 19.11], [-1.121, 4.114, 19.091], [0.876, 0.467, 19.079], [-1.02, 9.086, 20.211], [1.079, 5.471, 20.235], [3.119, 1.8, 20.179], [-2.377, 5.881, 21.028], [-0.288, 2.218, 21.025], [-4.518, 9.524, 21.041], [0.222, 7.358, 23.422], [2.277, 3.782, 23.386], [-1.909, 10.995, 23.314], [-1.083, 4.232, 24.01], [0.98, 0.607, 23.914], [-3.164, 7.816, 23.937]]}, "structure_relaxed_in_r2scan": {"lattice_angstrom": [[4.718, 2.724, 0.0], [-6.291, 10.896, 0.0], [-0.371, 4.813, 40.482]], "species": ["Pd", "Pd", "Pd", "Pd", "Pd", "Pd", "Bi", "Bi", "Bi", "Bi", "Bi", "Bi", "Al", "Al", "Al", "N", "N", "N", "N", "N", "N", "N", "Al", "Al", "N", "Al", "Al", "Al", "Ga", "Ga", "N", "Ga", "Ga", "N", "Ga", "N", "N", "N", "N", "N", "N", "Ga", "Ga", "Ga", "Al", "Al", "Al", "Al", "Al", "Al", "Al", "Al", "N", "N", "N", "N", "N", "N", "N", "N", "Ga", "Ga", "Ga", "Ga", "Ga", "Ga", "Ga", "Ga", "N", "N", "N", "N", "N", "N", "N", "N", "Al", "Al", "Al", "Al", "Al", "Al", "Al", "Al", "N", "N", "N", "N", "N", "N", "N", "N", "Ga", "Ga", "Ga", "Ga", "Ga", "Ga", "Ga", "Ga", "N", "N", "N", "N", "N", "N", "N", "N", "Al", "Al", "Al", "Al", "Al", "Al", "Al", "Al", "N", "N", "N", "N", "N", "N", "N", "N", "Ga", "Ga", "Ga", "Ga", "Ga", "Ga", "Ga", "Ga", "N", "N", "N", "N", "N", "N", "N", "N", "Al", "Al", "Al", "Al", "Al", "Al", "Al", "Al", "N", "N", "N", "N", "N", "N", "N", "N", "Pd", "Pd", "Pd", "Pd", "Bi", "Bi", "Bi", "Bi", "Bi", "Bi", "Bi", "Bi", "Bi", "Bi", "Bi", "Bi", "Pd", "Pd", "Pd", "Pd", "Pd", "Pd", "Bi", "Bi", "Bi", "Bi", "Bi", "Bi", "Bi", "Bi", "Bi", "Bi", "Bi", "Bi"], "cartesian_positions_angstrom": [[-0.657, 4.208, -15.237], [-2.815, 7.87, -15.252], [-4.826, 11.534, -15.196], [-2.06, 10.719, -14.946], [2.169, 3.446, -14.927], [0.012, 7.05, -14.994], [4.27, 4.728, -13.331], [2.089, 8.272, -13.48], [0.058, 11.849, -13.382], [-3.295, 12.421, -12.932], [-1.237, 8.737, -13.128], [0.864, 5.154, -13.075], [-0.002, 10.928, -10.523], [1.612, 8.186, -10.534], [-3.188, 10.907, -10.47], [-1.543, 6.37, -9.916], [3.096, 3.608, -9.906], [-0.013, 3.61, -9.905], [0.039, 9.103, -9.929], [-3.146, 9.09, -9.909], [-1.592, 11.785, -9.903], [1.601, 6.369, -9.925], [-1.565, 2.686, -10.522], [-1.555, 8.196, -10.43], [-4.784, 11.766, -9.885], [0.024, 5.433, -10.437], [1.539, 2.673, -10.503], [4.658, 2.7, -10.495], [0.017, 9.09, -7.943], [-3.153, 9.083, -7.927], [-1.565, 8.179, -7.296], [1.584, 6.361, -7.941], [-1.583, 11.796, -7.925], [0.008, 5.444, -7.294], [-4.748, 11.789, -7.915], [-1.598, 13.607, -7.269], [-1.58, 2.715, -7.277], [1.558, 2.711, -7.273], [-4.721, 8.172, -7.278], [-3.159, 10.894, -7.278], [1.58, 8.174, -7.284], [-0.008, 3.616, -7.927], [-1.566, 6.357, -7.93], [3.123, 3.621, -7.927], [-0.002, 10.894, -5.374], [-3.151, 10.893, -5.374], [1.573, 8.172, -5.378], [-1.571, 8.173, -5.383], [3.14, 5.445, -5.374], [0.001, 5.447, -5.383], [-0.01, -0.006, -5.37], [1.566, 2.72, -5.372], [-1.577, 11.799, -4.816], [-4.725, 11.799, -4.816], [0.0, 9.078, -4.819], [-3.145, 9.076, -4.82], [1.57, 6.356, -4.819], [-1.571, 6.356, -4.824], [3.138, 3.63, -4.814], [-0.005, 3.632, -4.819], [-1.573, 11.804, -2.846], [-4.718, 11.804, -2.846], [0.0, 9.08, -2.846], [-3.145, 9.08, -2.846], [1.573, 6.356, -2.846], [-1.573, 6.356, -2.846], [3.145, 3.632, -2.846], [0.0, 3.632, -2.846], [0.0, 10.896, -2.178], [-3.145, 10.896, -2.178], [1.573, 8.172, -2.178], [-1.573, 8.172, -2.178], [3.145, 5.448, -2.178], [0.0, 5.448, -2.178], [0.0, 0.0, -2.178], [1.573, 2.724, -2.178], [0.0, 10.896, -0.286], [-3.145, 10.896, -0.286], [1.573, 8.172, -0.286], [-1.573, 8.172, -0.286], [3.145, 5.448, -0.286], [0.0, 5.448, -0.286], [0.0, 0.0, -0.286], [1.573, 2.724, -0.286], [-1.573, 11.804, 0.286], [-4.718, 11.804, 0.286], [0.0, 9.08, 0.286], [-3.145, 9.08, 0.286], [1.573, 6.356, 0.286], [-1.573, 6.356, 0.286], [3.145, 3.632, 0.286], [0.0, 3.632, 0.286], [-1.573, 11.804, 2.252], [-4.718, 11.804, 2.252], [0.0, 9.08, 2.252], [-3.145, 9.08, 2.252], [1.573, 6.356, 2.252], [-1.573, 6.356, 2.252], [3.145, 3.632, 2.252], [0.0, 3.632, 2.252], [0.0, 10.896, 2.919], [-3.145, 10.896, 2.919], [1.573, 8.172, 2.919], [-1.573, 8.172, 2.919], [3.145, 5.448, 2.919], [0.0, 5.448, 2.919], [0.0, 0.0, 2.919], [1.573, 2.724, 2.919], [0.001, 10.898, 4.825], [-3.146, 10.895, 4.822], [1.573, 8.176, 4.822], [-1.573, 8.174, 4.823], [3.147, 5.451, 4.823], [0.0, 5.45, 4.822], [-0.001, 0.001, 4.816], [1.571, 2.726, 4.823], [-1.576, 11.811, 5.381], [-4.723, 11.804, 5.385], [-0.001, 9.082, 5.377], [-3.146, 9.085, 5.384], [1.575, 6.357, 5.376], [-1.57, 6.357, 5.375], [3.148, 3.632, 5.385], [0.002, 3.632, 5.388], [-4.719, 11.805, 7.353], [-1.576, 11.812, 7.35], [1.57, 6.364, 7.347], [3.149, 3.634, 7.352], [-1.568, 6.363, 7.352], [-0.011, 9.078, 7.356], [0.005, 3.639, 7.367], [-3.144, 9.08, 7.366], [-3.143, 5.455, 7.979], [-0.013, 10.903, 7.982], [0.007, 5.454, 8.001], [-1.577, 8.169, 8.002], [3.141, 5.446, 7.997], [-3.148, 10.912, 8.003], [1.587, 2.719, 8.009], [0.0, 0.006, 8.04], [-3.146, 5.498, 9.885], [-1.561, 2.762, 9.894], [-4.701, 8.15, 9.889], [-3.138, 10.871, 9.903], [1.561, 2.74, 9.908], [-0.015, 5.452, 9.922], [-6.293, 10.89, 9.941], [-1.576, 8.165, 9.942], [-3.166, 9.085, 10.368], [0.013, 3.628, 10.379], [-0.005, 9.082, 10.394], [-1.57, 6.347, 10.44], [1.574, 6.392, 10.432], [3.14, 3.655, 10.493], [-1.57, 11.791, 10.482], [-4.709, 11.809, 10.494], [-3.232, 9.118, 12.512], [0.059, 3.495, 12.527], [-0.356, 8.892, 12.548], [-1.387, 6.188, 12.624], [1.504, 6.782, 12.657], [-1.328, 11.441, 12.729], [3.002, 3.912, 12.749], [-4.708, 11.801, 12.754], [-2.018, 8.052, 14.629], [-0.41, 4.733, 14.83], [0.09, 9.692, 16.546], [2.115, 6.024, 16.626], [4.279, 2.491, 16.634], [-1.334, 6.493, 17.617], [0.753, 2.767, 17.523], [-3.502, 10.11, 17.373], [0.948, 7.793, 18.495], [2.984, 4.113, 18.569], [-1.254, 11.369, 18.47], [-3.375, 7.805, 19.089], [-1.214, 4.081, 19.155], [0.849, 0.418, 19.098], [-1.053, 9.068, 20.06], [1.048, 5.442, 20.156], [3.104, 1.753, 20.095], [-2.404, 5.888, 21.04], [-0.263, 2.193, 21.06], [-4.5, 9.503, 21.08], [0.278, 7.358, 23.315], [2.323, 3.77, 23.305], [-1.874, 10.977, 23.275], [-1.061, 4.21, 23.932], [0.996, 0.549, 23.867], [-3.175, 7.802, 23.888]]}}], "run_times": ["structure search with the learned potential PET-MAD, 2 runs (190 atoms): 766 to 1,100 s each on 16 vCPUs (AMD EPYC).", "r²SCAN relaxation in our DFT code, 2 runs (190 atoms): 579 to 581 s each on 16 vCPUs (AMD EPYC).", "r²SCAN single point in our DFT code (190 atoms): 701 s on 16 vCPUs (AMD EPYC).", "r²SCAN single point in our DFT code (190 atoms): 209 s on 16 vCPUs (AMD EPYC)."]}